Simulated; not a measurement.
{"formula": "Be3Mn4Ge3O12S", "space_group": "P-43n", "property": "band gap and magnetic moments under pressure", "method": {"name": "r²SCAN+U (U = 1.7 eV on Mn), from cells of slightly less and more volume with the shape and atoms relaxed, at 0 K", "program": "dft", "known_error": "In our tests of r²SCAN on nine mostly stiff crystals without moments, the gap's dE/d ln V was on average 1.0 eV from the measured one and its dE/dP 7 meV per GPa, though a soft crystal's error per GPa can be many times that, and those tests say nothing of a magnet's slopes."}, "notes": ["The remaining notes are on the crystal's structure and ground state.", "In our tests on oxides, the gap in r²SCAN with a U missed measured ones by 0.5 eV on average, and was about as often too wide as too narrow.", "r²SCAN+U can choose the wrong magnetic order, or give one to a crystal that really has none."], "caution": "Some of these results are doubtful; see the notes after them.", "values": {"gap_slope_with_pressure_meV_per_GPa": 8.0, "gap_slope_with_log_volume_eV": -0.9, "least_direct_gap_slope_with_log_volume_eV": -0.88, "log_moment_slope_with_log_volume": 0.07, "hydrostatic_bulk_modulus_GPa": 112}, "structure": {"cell": {"a": 8.458}, "sites": [["Be", "6c", 0.25, 0.5, 0], ["Mn", "8e", 0.1676, 0.1676, 0.1676], ["Ge", "6d", 0.25, 0, 0.5], ["O", "24i", 0.0916, 0.3545, 0.6346], ["S", "2a", 0, 0, 0]], "relaxed_in": "r²SCAN+U (U = 1.7 eV on Mn)", "starting_structure": "a calculated one from the Materials Project"}, "ground_state": {"method": "r²SCAN+U", "program": "dft", "energy_above_hull_meV_per_atom": 0, "band_gap_eV": 3.19, "magnetic_order": "antiferromagnetic"}, "notes_on_the_results": {"notes": ["With 2% less and more volume (steps of 0.02 in ln V), and the shape and atoms relaxed, in the same magnetic order, the pressure changes by +2.33 and −2.14 GPa, which is a bulk modulus of 112 GPa.", "The r²SCAN+U gap changes by +15 meV when squeezed and by −20 meV when stretched, so dE/d ln V is −0.90 eV and dE/dP is 8.0 meV per GPa.", "The least direct gap changes by +15 meV when squeezed and by −20 meV when stretched, so its dE/d ln V is −0.88 eV and its dE/dP is 7.9 meV per GPa.", "The integral of the spin density's size, which is 0.86 μB per atom, changes by −0.15% when squeezed and by +0.14% when stretched, so d ln m/d ln V is 0.07.", "A slope of under 1 eV in the volume is within the method's error, so even its sign is unsure."]}, "run_times": {"this_property": ["r²SCAN+U relaxation in a fixed cell, 5 runs (46 atoms, 5×5×5 k-mesh, spin-polarised): from 84 s (2 steps) to 3.5 min (5 steps) on 16 vCPUs (AMD EPYC), summing to 13 min.", "r²SCAN+U single point with band energies, 3 runs (46 atoms, 5×5×5 k-mesh, bands at 29 k-points, spin-polarised): 72 to 82 s each on 16 vCPUs (AMD EPYC), summing to 3.9 min.", "Together these used 4.5 vCPU-hours."]}}